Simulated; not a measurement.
{"material": "amorphous SiO₂/largely crystalline HfO₂ with an oxide layer of 75% Ga and 25% Eu", "family": "dipole layers between amorphous silica and largely crystalline hafnia", "design": {"dopant": "Eu", "codopant": "Ga", "share": 75}, "added_cations_1e14_per_cm2": {"Eu": 1.81, "Ga": 5.44}, "method": "Learned potentials made this structure. NEP89 quenched the two films, and PET-MAD relaxed them, and then, with every mass set to 25 u, melted the middle of the stack at 5000 K, held it at 3200 K for 4.5 ps, cooled it to 1400 K in 9 ps and then to 100 K, and relaxed it. r²SCAN in VASP at 420 eV (PAW, Γ point, dipole correction) then relaxed it for up to 12 steps, towards 0.12 eV/Å. Atoms tagged 0 stayed where the potentials put them, and those tagged 2 moved as one body. A threshold shift is the vacuum step of a blank, which is the same stack with a layer of HfO₂, less this stack's. The learned potential is poor for open 4f shells, so it melted Y in place of Eu, and only the DFT relaxation tells the two apart. There Eu is trivalent, with its 4f electrons held in the core, so their levels are left out of the gap. Our DFT code has no PAW file of Eu, Gd or Yb with 4f in the core, so VASP calculated these cells. The undoped ones are our DFT code's.", "check_against_measurements": "This method missed its check: for six elements, differences between mean shifts were 0.32 V off, where 0.25 was allowed and predicting no change gives 0.44. That supports a large change's direction, and not its size. The other quantities are unchecked. No measured shift was compared for Eu. No measured shift was compared for Ga.", "limits": "There is no silicon channel, gate metal or fixed charge, and the layer was put at the interface by hand. The potentials have no explicit long-range electrostatics. PET-MAD's energies favour large dipoles more than r²SCAN's do, so it probably exaggerates differences between layers. The slab's free faces can set its gap. The melt's height is fixed by an assumed volume for each oxide, which the added thickness mostly repeats.", "note": "This is one small glass. Its step scatters from glass to glass by 0.6 to 1.2 V, depending on the layer, so only the mean of many is a prediction. A state's shares are of its weight inside VASP's PAW spheres, and another division would give other shares.", "zero_of_the_shifts": "The blank only adds HfO₂ to HfO₂, which should shift nothing, yet its vacuum step lies 0.26 ± 0.05 V from that of the stack with no layer, for an unknown cause. So the zero of these shifts is unsure by about that much, and those from the blank were mostly more negative than the measured ones. This layer's mean shift is negative from the blank and positive from the stack with no layer, so the calculation doesn't show which way it moves a threshold.", "threshold_shift_of_all_cells_V": {"mean": -0.096, "standard_error": 0.076, "cells": 128, "mean_from_the_stack_with_no_layer": 0.169}, "r2SCAN": {"vacuum_step_hafnia_less_silica_eV": -0.987, "slab_gap_eV": 3.784, "highest_filled_state_shares": {"O": 0.93, "Si": 0.0, "Hf": 0.07, "Ga": 0.0, "Eu": 0.0}, "lowest_empty_state_shares": {"O": 0.43, "Si": 0.01, "Hf": 0.16, "Ga": 0.31, "Eu": 0.1}, "threshold_shift_V": 0.213, "largest_force_left_eV_per_angstrom": 0.144, "dopants": {"Eu": {"effective_coordination_number": 5.21, "oxygen_bond_angstrom": 2.295, "share_of_its_oxygens_on_Si": 0.27, "share_of_its_oxygens_on_Hf": 0.55}, "Ga": {"effective_coordination_number": 3.97, "oxygen_bond_angstrom": 1.85, "share_of_its_oxygens_on_Si": 0.11, "share_of_its_oxygens_on_Hf": 0.79}}, "Si_O_Si_bridges": 45, "oxygens_on_one_Si": 6, "O_O_bonds": 0}, "structure_from_the_learned_potentials": {"cell_angstrom": [10.5, 10.5, 29.0], "elements": "O O O O O O Si O O O O Si O Si O O O O O O Si Si O O O Si O O Si Si O O Si O O O Si Si O O O Si O Si O Si O O O O O Si Si Si O O Si Si O Si O Si O Si O O O Si O O O Si O O O Hf O O O Hf Hf Hf O O O Hf Hf O O O O O O O O O O O Hf O O Hf O Hf O Hf O O Hf Hf O O Hf O O Hf Hf Hf O O O O O Hf Hf Hf O O O O O O Hf O O O Hf Hf O O Hf Hf O O Ga O O Ga Ga O Ga O O O O O O O Eu Ga O Ga O Eu", "tags": "10001101011011010100010001101011110100110100101110011000110110110010001012112222121121221212222111111221211221212112211222212111121221121112221211111111111111111111", "positions_angstrom": [[0.287, 5.524, 12.564], [0.661, 9.747, 8.24], [6.392, 0.08, 5.976], [7.056, 6.276, 7.865], [8.001, 10.128, 10.59], [6.766, 4.26, 9.806], [3.548, 4.322, 8.487], [9.912, 0.627, 12.713], [1.014, 5.761, 5.618], [2.043, 9.085, 10.638], [6.249, 7.753, 13.158], [2.032, 4.522, 5.916], [4.056, 6.862, 11.794], [6.509, 9.864, 9.916], [0.21, 8.219, 6.122], [8.62, 2.048, 9.532], [8.786, 9.761, 6.965], [3.633, 5.402, 9.671], [6.623, 9.384, 8.39], [3.448, 2.837, 9.135], [7.683, 5.137, 8.796], [5.52, 7.581, 11.692], [4.848, 4.446, 7.518], [6.923, 8.059, 6.04], [3.56, 4.6, 5.265], [10.323, 6.032, 9.558], [5.067, 4.419, 11.745], [0.083, 6.417, 8.029], [1.588, 10.178, 9.517], [8.781, 2.547, 7.99], [6.458, 6.492, 10.952], [2.56, 4.606, 11.946], [2.16, 9.19, 12.257], [3.45, 9.113, 13.179], [0.452, 0.403, 5.862], [0.684, 2.85, 12.055], [10.4, 6.648, 6.419], [6.131, 1.59, 6.543], [0.626, 4.695, 10.08], [8.918, 7.265, 12.633], [1.228, 3.154, 5.468], [0.998, 4.389, 11.638], [7.602, 1.926, 7.102], [0.953, 1.858, 6.428], [0.171, 7.226, 10.586], [5.069, 4.354, 5.911], [8.754, 5.816, 9.79], [5.54, 8.919, 10.803], [7.604, 1.959, 12.036], [2.431, 1.623, 7.038], [10.278, 2.245, 7.483], [0.636, 1.22, 11.881], [7.67, 1.272, 10.609], [3.51, 1.493, 8.23], [5.62, 2.829, 5.591], [5.017, 1.381, 7.696], [7.774, 7.612, 13.695], [6.556, 4.897, 11.299], [8.871, 6.285, 5.932], [3.816, 5.328, 11.281], [0.745, 0.845, 10.304], [7.275, 6.494, 6.274], [5.767, 1.645, 17.719], [10.461, 7.088, 12.189], [2.263, 4.556, 7.528], [8.531, 4.134, 7.858], [6.134, 0.964, 10.043], [10.399, 9.663, 6.795], [6.222, 5.468, 5.519], [3.064, 0.186, 9.039], [0.948, 8.217, 12.83], [7.186, 9.444, 6.855], [5.555, 0.512, 14.944], [4.092, 10.275, 23.723], [2.12, 9.711, 18.831], [9.259, 7.863, 19.595], [9.328, 2.629, 21.722], [7.588, 7.835, 23.678], [7.594, 10.278, 23.726], [5.839, 3.876, 23.306], [5.949, 2.96, 19.539], [7.591, 1.218, 22.201], [7.391, 1.379, 20.064], [7.64, 9.139, 19.582], [4.089, 2.582, 23.673], [7.872, 3.023, 13.691], [4.094, 6.463, 22.2], [9.341, 0.099, 21.912], [3.004, 9.918, 16.437], [4.088, 5.026, 23.731], [0.253, 6.545, 19.796], [2.334, 2.622, 21.72], [0.594, 5.022, 23.735], [9.336, 7.876, 21.72], [5.843, 0.1, 21.908], [7.68, 3.841, 20.123], [6.468, 3.464, 15.092], [3.776, 2.393, 15.316], [2.47, 2.897, 19.685], [7.562, 6.614, 20.042], [8.865, 1.318, 18.011], [5.844, 9.128, 23.298], [5.837, 2.626, 21.718], [3.751, 5.815, 18.488], [7.589, 5.027, 23.735], [9.264, 2.514, 19.526], [1.999, 4.633, 18.792], [0.584, 2.58, 23.676], [9.338, 3.877, 23.31], [5.882, 7.918, 19.554], [5.843, 5.347, 21.916], [4.29, 4.076, 19.599], [7.591, 6.466, 22.206], [4.245, 6.85, 20.114], [7.793, 6.765, 15.111], [2.345, 9.124, 23.298], [0.595, 6.46, 22.203], [7.278, 0.191, 18.353], [0.649, 1.94, 19.991], [2.35, 7.872, 21.714], [7.584, 2.584, 23.678], [4.098, 7.833, 23.671], [9.342, 5.35, 21.923], [1.454, 8.784, 17.187], [4.091, 1.214, 22.198], [0.502, 5.708, 17.888], [8.782, 6.641, 17.842], [5.274, 9.653, 18.723], [7.538, 9.486, 16.725], [0.599, 7.831, 23.67], [10.048, 8.892, 18.081], [2.342, 5.344, 21.913], [9.342, 9.129, 23.303], [0.316, 7.044, 16.323], [1.012, 1.543, 14.966], [0.592, 10.271, 23.729], [9.109, 8.112, 16.262], [3.634, 0.239, 18.297], [2.29, 7.028, 17.811], [2.339, 0.096, 21.909], [0.59, 1.212, 22.203], [2.34, 3.876, 23.306], [6.643, 4.282, 17.923], [5.844, 7.875, 21.714], [5.512, 2.134, 15.896], [8.27, 9.052, 14.299], [4.048, 1.47, 20.009], [0.343, 3.178, 15.217], [7.212, 10.34, 15.081], [9.418, 3.846, 14.505], [10.06, 0.403, 14.537], [0.054, 9.497, 15.626], [8.389, 1.235, 14.876], [7.544, 4.619, 12.513], [2.76, 2.1, 17.834], [9.659, 4.209, 18.447], [4.129, 4.818, 16.701], [1.908, 0.375, 12.554], [3.221, 0.374, 14.51], [8.002, 5.157, 18.846], [1.27, 4.235, 16.316], [2.919, 3.44, 16.532], [5.525, 6.832, 17.875], [6.198, 5.438, 16.209]]}, "structure_after_r2SCAN": {"cell_angstrom": [10.5, 10.5, 29.0], "elements": "O O O O O O Si O O O O Si O Si O O O O O O Si Si O O O Si O O Si Si O O Si O O O Si Si O O O Si O Si O Si O O O O O Si Si Si O O Si Si O Si O Si O Si O O O Si O O O Si O O O Hf O O O Hf Hf Hf O O O Hf Hf O O O O O O O O O O O Hf O O Hf O Hf O Hf O O Hf Hf O O Hf O O Hf Hf Hf O O O O O Hf Hf Hf O O O O O O Hf O O O Hf Hf O O Hf Hf O O Ga O O Ga Ga O Ga O O O O O O O Eu Ga O Ga O Eu", "tags": "10001101011011010100010001101011110100110100101110011000110110110010001012112222121121221212222111111221211221212112211222212111121221121112221211111111111111111111", "positions_angstrom": [[0.241, 5.674, 12.535], [0.661, 9.747, 8.24], [6.392, 0.08, 5.976], [7.056, 6.276, 7.865], [7.93, 10.214, 10.64], [6.719, 4.314, 9.802], [3.548, 4.322, 8.487], [9.826, 0.781, 12.598], [1.014, 5.761, 5.618], [2.017, 9.162, 10.674], [6.211, 7.876, 13.103], [2.032, 4.522, 5.916], [4.0, 6.959, 11.786], [6.471, 9.941, 9.898], [0.21, 8.219, 6.122], [8.594, 2.083, 9.545], [8.786, 9.761, 6.965], [3.612, 5.41, 9.674], [6.623, 9.384, 8.39], [3.448, 2.837, 9.135], [7.683, 5.137, 8.796], [5.458, 7.69, 11.65], [4.848, 4.446, 7.518], [6.923, 8.059, 6.04], [3.56, 4.6, 5.265], [10.297, 6.115, 9.566], [5.042, 4.529, 11.768], [0.083, 6.417, 8.029], [1.577, 10.212, 9.511], [8.781, 2.547, 7.99], [6.366, 6.604, 10.867], [2.526, 4.714, 11.993], [2.118, 9.324, 12.292], [3.397, 9.293, 13.232], [0.452, 0.403, 5.862], [0.638, 2.969, 11.978], [10.4, 6.648, 6.419], [6.131, 1.59, 6.543], [0.652, 4.822, 10.083], [8.89, 7.504, 12.638], [1.228, 3.154, 5.468], [0.966, 4.517, 11.646], [7.602, 1.926, 7.102], [0.953, 1.858, 6.428], [0.092, 7.355, 10.563], [5.069, 4.354, 5.911], [8.738, 5.831, 9.797], [5.456, 9.032, 10.772], [7.489, 2.139, 12.029], [2.431, 1.623, 7.038], [10.278, 2.245, 7.483], [0.579, 1.346, 11.79], [7.606, 1.369, 10.64], [3.51, 1.493, 8.23], [5.62, 2.829, 5.591], [5.017, 1.381, 7.696], [7.734, 7.896, 13.666], [6.509, 5.023, 11.257], [8.871, 6.285, 5.932], [3.776, 5.412, 11.29], [0.746, 0.93, 10.23], [7.275, 6.494, 6.274], [5.637, 2.084, 17.707], [10.412, 7.24, 12.177], [2.263, 4.556, 7.528], [8.531, 4.134, 7.858], [6.091, 1.041, 10.018], [10.399, 9.663, 6.795], [6.222, 5.468, 5.519], [3.064, 0.186, 9.039], [0.914, 8.337, 12.839], [7.186, 9.444, 6.855], [5.484, 0.92, 14.913], [3.963, 10.812, 23.683], [2.019, 10.169, 18.838], [9.124, 8.348, 19.566], [9.2, 3.166, 21.681], [7.46, 8.372, 23.637], [7.465, 10.815, 23.686], [5.711, 4.414, 23.265], [5.812, 3.434, 19.519], [7.462, 1.755, 22.16], [7.262, 1.865, 20.026], [7.524, 9.614, 19.533], [3.961, 3.12, 23.632], [7.767, 3.274, 13.666], [3.966, 7.0, 22.16], [9.212, 0.636, 21.872], [2.904, 10.35, 16.463], [3.96, 5.563, 23.691], [0.112, 7.024, 19.772], [2.206, 3.16, 21.68], [0.466, 5.559, 23.695], [9.208, 8.414, 21.68], [5.714, 0.637, 21.868], [7.54, 4.324, 20.086], [6.4, 3.834, 15.047], [3.674, 2.805, 15.3], [2.343, 3.366, 19.653], [7.426, 7.112, 20.024], [8.734, 1.804, 17.989], [5.715, 9.665, 23.258], [5.708, 3.163, 21.677], [3.636, 6.279, 18.48], [7.461, 5.564, 23.695], [9.124, 3.006, 19.494], [1.876, 5.088, 18.767], [0.456, 3.117, 23.636], [9.21, 4.414, 23.27], [5.75, 8.396, 19.525], [5.714, 5.884, 21.876], [4.162, 4.548, 19.563], [7.462, 7.003, 22.165], [4.118, 7.341, 20.084], [7.782, 7.123, 15.118], [2.216, 9.662, 23.258], [0.466, 6.997, 22.163], [7.16, 0.661, 18.33], [0.51, 2.449, 19.964], [2.222, 8.409, 21.673], [7.455, 3.121, 23.638], [3.97, 8.37, 23.631], [9.214, 5.887, 21.883], [1.349, 9.219, 17.217], [3.962, 1.751, 22.158], [0.386, 6.149, 17.902], [8.631, 7.135, 17.84], [5.161, 10.127, 18.701], [7.474, 9.936, 16.714], [0.471, 8.368, 23.63], [9.95, 9.339, 18.056], [2.214, 5.882, 21.873], [9.213, 9.666, 23.263], [0.204, 7.453, 16.348], [0.929, 1.882, 14.861], [0.464, 10.809, 23.689], [9.02, 8.522, 16.253], [3.514, 0.699, 18.291], [2.173, 7.479, 17.827], [2.21, 0.634, 21.869], [0.461, 1.749, 22.162], [2.212, 4.413, 23.266], [6.491, 4.726, 17.888], [5.715, 8.412, 21.673], [5.409, 2.542, 15.88], [8.136, 9.383, 14.223], [3.921, 1.961, 19.983], [0.234, 3.504, 15.193], [7.128, 10.697, 15.041], [9.332, 4.118, 14.378], [9.995, 0.71, 14.436], [-0.023, 9.851, 15.578], [8.343, 1.56, 14.8], [7.536, 4.833, 12.449], [2.628, 2.544, 17.822], [9.515, 4.689, 18.421], [3.953, 5.279, 16.677], [1.82, 0.508, 12.517], [3.152, 0.72, 14.461], [7.844, 5.648, 18.809], [1.102, 4.609, 16.3], [2.789, 3.87, 16.496], [5.392, 7.29, 17.863], [6.036, 5.882, 16.125]]}, "run_times": ["melt and quench of 2 cells with the learned potential PET-MAD, 64 runs (164 atoms): 3,142 to 5,667 s each on 4 vCPUs (AMD EPYC).", "r²SCAN relaxation in VASP, 128 runs (164 atoms): 1,102 to 7,473 s each on 16 vCPUs (AMD EPYC, Intel Xeon).", "HSE06 single point in VASP, 4 runs (164 atoms): 1,458 to 1,995 s each on 16 vCPUs (AMD EPYC, Intel Xeon)."]}